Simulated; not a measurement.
{"formula": "(NH4)2SO4", "space_group": "Pnma", "property": "band gap", "method": {"name": "HSE06, without phonons or spin–orbit coupling, but for the values that name the coupling", "program": "dft", "known_error": "In our tests on crystals of molecules or rare-gas atoms, HSE06's gap was 2 to 4.6 eV narrower than our G₀W₀'s and 3.8 narrower than one measured band gap, though 0.3 above one edge of absorption."}, "notes": ["The remaining notes are on the crystal's structure and ground state.", "A real form can lie above another if it is made at high pressure or temperature. DFT can also misrank two forms, as r²SCAN puts rutile above anatase, and hcp Co above bcc."], "structure": {"cell": {"a": 7.536, "b": 6.148, "c": 10.418}, "sites": [["N", "4c", 0.0761, 0.25, 0.2016], ["N", "4c", 0.3032, 0.25, 0.8997], ["H", "4c", 0.0543, 0.25, 0.2983], ["H", "4c", 0.1681, 0.25, 0.8835], ["H", "4c", 0.3725, 0.25, 0.8145], ["H", "4c", 0.4578, 0.25, 0.3494], ["H", "8d", 0.1514, 0.1157, 0.1787], ["H", "8d", 0.1625, 0.6153, 0.4524], ["S", "4c", 0.2506, 0.25, 0.5746], ["O", "4c", 0.2592, 0.25, 0.4322], ["O", "4c", 0.4318, 0.25, 0.6308], ["O", "8d", 0.1563, 0.0513, 0.6181]], "relaxed_in": "r²SCAN+rVV10", "starting_structure": "a measured one from the Crystallography Open Database"}, "values": {"band_gap_eV": 7.15, "gap_type": "direct", "valence_top_at": "Γ", "conduction_bottom_at": "Γ", "least_direct_gap_eV": 7.15, "band_gap_with_spin_orbit_eV": 7.14}, "ground_state": {"method": "r²SCAN+rVV10", "program": "dft", "energy_above_hull_meV_per_atom": 6, "band_gap_eV": 5.82, "magnetic_order": "none"}, "notes_on_the_results": {"notes": ["The gap with spin–orbit coupling is HSE06's, less the 0.01 eV that the coupling takes from the gap in r²SCAN on this structure.", "The remaining notes are on the crystal's structure and ground state.", "The crystal lies 6 meV per atom above another structure of this formula, a measured one (COD 9009883) in space group Pna2_1."]}, "run_times": {"this_property": ["HSE06 single point with band energies (60 atoms, 12 k-points, bands at 7 k-points): 17 s on 16 vCPUs (AMD EPYC).", "r²SCAN single point (60 atoms, 24 k-points): 9 s on 4 vCPUs (AMD EPYC).", "r²SCAN single point (60 atoms, 90 k-points): 7 s on 16 vCPUs (AMD EPYC).", "r²SCAN single point with band energies, 2 runs (60 atoms, 24 k-points): 6 s (bands at 8 k-points) and 10 s (bands at 57 k-points) on 16 vCPUs (AMD EPYC).", "r²SCAN+SOC single point with band energies (60 atoms, 24 k-points, with a search for the band edges over many further k-points): 50 s on 16 vCPUs (Intel Xeon).", "Together these used 25 vCPU-minutes.", "Of these, the runs added for a study of the band edges with spin–orbit coupling (methods run: r²SCAN, r²SCAN+SOC) used 20 vCPU-minutes.", "A calculation may also rest on runs that weren't added for it."]}}